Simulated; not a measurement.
{"formula": "Na4CuMo3O12", "space_group": "P-1", "property": "refractive index and optical absorption", "method": {"name": "r²SCAN by independent particles, moved to HSE06's gap, without excitons, local fields, phonons or spin–orbit coupling", "program": "dft", "known_error": "We have no test on magnets, and in our tests on 54 other crystals with direct gaps over 1.2 eV, it missed the refractive index measured below the gap by 3% on average."}, "notes": ["The onsets share the error of HSE06's gap. In our tests on nine magnetic oxides of copper, HSE06's gap was always wider than the measured one, by 1.4 eV on average.", "Coordinates of k are in the reciprocal axes of the conventional cell.", "The remaining notes are on the crystal's structure and ground state.", "r²SCAN can choose the wrong magnetic order, or give one to a crystal that really has none."], "caution": "Some of these results are doubtful; see the notes after them.", "structure": {"cell": {"a": 9.322, "b": 10.22, "c": 12.945, "alpha": 105.35, "beta": 93.04, "gamma": 106.39}, "sites": [["Na", "1a", 0, 0, 0], ["Na", "1g", 0, 0.5, 0.5], ["Na", "2i", -0.0029, 0.2465, 0.2576], ["Na", "2i", 0.124, 0.9112, 0.4672], ["Na", "2i", 0.2222, 0.0089, 0.2367], ["Na", "2i", 0.2277, 0.5163, 0.7387], ["Na", "2i", 0.4406, 0.9988, 0.8753], ["Na", "2i", 0.4788, 0.6391, 0.1057], ["Na", "2i", 0.5167, 0.1131, 0.6409], ["Cu", "2i", 0.1412, 0.4241, 0.9638], ["Cu", "2i", 0.4655, 0.5148, 0.3745], ["Mo", "2i", 0.1665, 0.1428, 0.7558], ["Mo", "2i", 0.1677, 0.6242, 0.2428], ["Mo", "2i", 0.1919, 0.7515, 0.9852], ["Mo", "2i", 0.2306, 0.2859, 0.476], ["Mo", "2i", 0.3813, 0.2785, 0.1183], ["Mo", "2i", 0.3891, 0.7709, 0.5965], ["O", "2i", -0.0014, 0.7324, 0.0036], ["O", "2i", 0.039, 0.2706, 0.4787], ["O", "2i", 0.0457, 0.0177, 0.8082], ["O", "2i", 0.042, 0.5064, 0.2988], ["O", "2i", 0.1114, 0.0922, 0.6163], ["O", "2i", 0.1222, 0.563, 0.0972], ["O", "2i", 0.1583, 0.3195, 0.8192], ["O", "2i", 0.1616, 0.7984, 0.2947], ["O", "2i", 0.2032, 0.1817, 0.1408], ["O", "2i", 0.2127, 0.847, 0.8905], ["O", "2i", 0.2185, 0.6757, 0.6302], ["O", "2i", 0.2466, 0.5938, 0.9265], ["O", "2i", 0.2456, 0.1158, 0.4192], ["O", "2i", 0.2719, 0.3893, 0.3827], ["O", "2i", 0.3096, 0.8559, 0.106], ["O", "2i", 0.326, 0.373, 0.6132], ["O", "2i", 0.3556, 0.1416, 0.7807], ["O", "2i", 0.355, 0.8777, 0.5167], ["O", "2i", 0.3575, 0.6312, 0.2744], ["O", "2i", 0.3615, 0.3902, 0.037], ["O", "2i", 0.4668, 0.1569, 0.0473], ["O", "2i", 0.4748, 0.6459, 0.5189], ["O", "2i", 0.4922, 0.1077, 0.2875], ["O", "2i", 0.4984, 0.3867, 0.2436]], "relaxed_in": "r²SCAN", "starting_structure": "a measured one from the Crystallography Open Database"}, "values": {"refractive_index_at_long_wavelengths": 1.82, "electronic_permittivity": 3.33, "refractive_index_at_589_nm": 1.86, "refractive_index_at_589_nm_by_polarisation": {"at 44° from b": 1.83, "at 44° from a": 1.86, "at 53° from b": 1.87}, "birefringence_at_long_wavelengths": 0.037, "birefringence_at_589_nm": 0.04, "abbe_number": 37, "onset_of_direct_absorption_at_1_per_μm_eV": 3.99, "onset_above_band_gap_eV": 0.01, "onset_of_direct_absorption_at_10_per_μm_eV": 5.93, "direct_absorption_at_589_nm_per_μm": 0, "efficiency_of_an_ideal_solar_cell_0.5_μm_thick_by_direct_absorption_percent": 0.0}, "ground_state": {"method": "r²SCAN", "program": "dft", "energy_above_hull_meV_per_atom": 15, "magnetic_order": "antiferromagnetic"}, "notes_on_the_results": {"notes": ["Every transition is moved up by 2.42 eV, which makes the least direct gap 3.99 eV, as in HSE06. That is also its band gap, to within 0.02 eV.", "The transition across r²SCAN's least direct gap, at the zone-boundary point k = (0.5, −0.5, 0.5), is forbidden or nearly so: its Kane energy 2|p|²/m is under 0.01 eV. No transition at that point up to 3.0 eV higher has a mean Kane energy of 1 eV.", "Some polarisation reaches 1 per μm at 3.99 eV, and each has done so by 4.57 eV. But they don't all reach it at once until 5.27 eV.", "Up to 11 eV, the mean ε₂, smoothed by 0.1 eV, has peaks of 5.2 at 7.8 eV and 4.7 at 10.5 eV.", "The shift exceeds the gap that it corrects, so the strength of the absorption near the edge is uncertain. Where that absorption is strong, the index is uncertain too, even at long wavelengths. In a magnet one shift for all transitions is crude, and those within an ion's own shell, which colour many such crystals, are missing.", "The remaining notes are on the crystal's structure and ground state.", "Without a U, the gap in r²SCAN of a compound with moments on an open d shell can be several times too narrow."]}, "run_times": {"this_property": ["HSE06 single point with band energies (80 atoms, 6 k-points, bands at 2 k-points, spin-polarised): 3.0 min on 32 vCPUs (Intel Xeon).", "r²SCAN single point with independent-particle optics (80 atoms, 48 k-points, 637 bands, k·p interpolation between the k-points, spin-polarised): 14 min on 32 vCPUs (Intel Xeon).", "r²SCAN single point with independent-particle optics (80 atoms, 48 k-points, 1 k-point for the optics, 173 empty bands, spin-polarised): 27 min on 16 vCPUs (Intel Xeon).", "Together these used 16 vCPU-hours."]}}